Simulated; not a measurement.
{"formula": "C8H20Cu3N2O14P4", "space_group": "P-1", "property": "lattice thermal conductivity", "of": {"temperature_K": 300}, "method": {"name": "the phonons' Boltzmann equation with three-phonon, four-phonon and isotope scattering but none by spins, and wave-like tunnelling between branches, on forces from r²SCAN+rVV10", "program": "The DFT code, phono3py 4.13 and FourPhonon 1.3, with our own scripts for the force constants", "known_error": "In our tests near 300 K, some in PBEsol, crystals that were too anharmonic for this method or had imaginary modes came out at 0.3 to 4 times the measured value."}, "notes": ["The forces are those of the ferrimagnetic state that was calculated, at 0 K. Heat that the spins carry is left out, and so is their scattering of phonons. That scattering would lower the lattice's part, above all where the spins are disordered. In our test at 300 K, MnF₂, MnO and MnTe, and NiO and Fe₂O₃ with a U, came out at 0.7 to 1.4 times their measured conductivities, but Cr₂O₃ at 3.4 times.", "An element's sites are numbered in the order in which the structure lists them.", "Wavevectors q are in the reciprocal axes of the conventional cell.", "The remaining notes are on the crystal's structure and ground state.", "r²SCAN binds monovalent Cu in oxides too weakly against divalent Cu and the metal, by about 0.1 eV for each Cu atom in our test against measurement. So it makes Cu₂O unstable against CuO and Cu, though the real one is stable.", "Without a U, the gap in r²SCAN+rVV10 of a compound with moments on an open d shell can be several times too narrow.", "r²SCAN+rVV10 can choose the wrong magnetic order, or give one to a crystal that really has none."], "caution": "Some of these results are doubtful; see the notes after them.", "structure": {"cell": {"a": 6.958, "b": 8.062, "c": 9.111, "alpha": 112.83, "beta": 90.88, "gamma": 93.3}, "sites": [["N", "2i", 0.3491, 0.6151, 0.0722], ["H", "2i", 0.1697, 0.4236, 0.8889], ["H", "2i", 0.1924, 0.4357, 0.582], ["H", "2i", 0.2707, 0.7258, 0.0811], ["H", "2i", 0.2958, 0.572, 0.159], ["H", "2i", 0.3568, 0.5359, 0.8253], ["H", "2i", 0.4006, 0.2495, 0.965], ["H", "2i", 0.4333, 0.2219, 0.7636], ["H", "2i", 0.4808, 0.1776, 0.2142], ["H", "2i", 0.4662, 0.839, 0.6016], ["H", "2i", 0.5217, 0.3772, 0.3895], ["Cu", "1a", 0, 0, 0], ["Cu", "2i", 0.1467, 0.7667, 0.5001], ["C", "2i", 0.2473, 0.2333, 0.3789], ["C", "2i", 0.321, 0.4727, 0.9087], ["C", "2i", 0.4448, 0.3178, 0.8871], ["C", "2i", 0.4593, 0.2385, 0.3422], ["P", "2i", 0.1037, 0.3521, 0.2843], ["P", "2i", 0.1422, 1, 0.3042], ["O", "2i", 0.0719, 0.9893, 0.6626], ["O", "2i", 0.1011, 0.2495, 0.1041], ["O", "2i", 0.0964, 0.6405, 0.6443], ["O", "2i", 0.1739, 0.9221, 0.1228], ["O", "2i", 0.2018, 0.5413, 0.3257], ["O", "2i", 0.221, 0.3079, 0.5477], ["O", "2i", 0.2544, 0.8928, 0.3776]], "relaxed_in": "r²SCAN+rVV10", "starting_structure": "a measured one from the Crystallography Open Database"}, "values": {"conductivity_W_per_m_K": null}, "ground_state": {"method": "r²SCAN+rVV10", "program": "dft", "energy_above_hull_meV_per_atom": 164, "magnetic_order": "ferrimagnetic", "kind_of_order_is_decided_in_this_method": false}, "notes_on_the_results": {"notes": ["The conductivity isn't settled, since the calculation gives its phonons a mean width of 13.8% of their frequencies, which is too wide for the method, whose limit is 8%. That width may be the method's error, since the crystal has stiff bonds, with phonons up to 3302 cm⁻¹, and where such bonds swing, as in a molecular ion, this method can overstate four-phonon scattering. Without four-phonon scattering, whose calculated rates are unsure once they are so high, the mean width would be 1.5%. The fitted force constants give no imaginary phonon.", "Much of the heat would pass by tunnelling between modes, which this method overestimates in a crystal of weakly bound layers, chains or molecules. The solution itself came to 2.23 W/(m K), as a mean over directions. That and the figures below may be far off, and count as no values. In our tests, crystals that were too anharmonic mostly came out at 0.4 to 0.9 times their measured conductivities, but CuI at 4 times. The force constants were fitted to the forces in 142 randomly displaced supercells, with Born charges found by perturbation theory with PBEsol+U, on the crystal as relaxed in that, with a U of 7 eV on Cu.", "By direction, the solution came to 1.46 W/(m K) along a, 2.95 along b and 2.23 along c, and its principal values are 1.41, 2.24 and 3.03. The lowest lies 9° from the normal to b and c. The lowest isn't settled, since much of it is tunnelling between modes, which this method overestimates across weakly bound layers or chains.", "The heat capacity is 1.94 MJ/(m³ K). In displacements as large as classical thermal motion's, the cubic forces are 14% of the harmonic ones. The strongest bonds set that figure, which says little of a loosely held atom. Over all the modes, most of which carry little heat, the phonons' widths are on average 13.8% of their frequencies, and would be 1.5% without four-phonon scattering. Four-phonon collisions make 29% of the scattering of those that carry the heat.", "Half of the heat is carried by phonons below 44 cm⁻¹, and nine tenths below 134, in a spectrum that reaches 3302 and whose widest gap runs from 1669 to 2876. Half is carried by free paths of over 17 nm, in modes that hold 0.68% of the heat capacity. Half is carried by phonons that are faster than 2.4 km/s, and half by those that live longer than 7.2 ps. These medians follow whichever modes still carry the heat, so more scattering can raise them.", "By frequency, in steps of 25 cm⁻¹ from zero, the shares of the heat are 9, 46, 29, 2, 2, 4, 2, 1 and 0%, with 5% above 225. By branch, counted from the lowest at each wavevector, the first 6 carry 26, 27, 27, 4, 1 and 1%, and the other 147 together 15%.", "These are the 8 modes with the largest shares of the heat on this mesh of 75 wavevectors, each with its number of equivalent wavevectors, its frequency, speed and lifetime, and their joint share: branch 3 at q = (1/5, 0, 0), ×2, 37 cm⁻¹, 3.6 km/s, 14 ps, 6.6%; branch 3 at q = (0, 1/5, 0), ×2, 59 cm⁻¹, 4.7 km/s, 8.0 ps, 5.6%; branch 2 at q = (0, 1/5, 0), ×2, 29 cm⁻¹, 3.1 km/s, 19 ps, 5.6%; branch 3 at q = (1/5, 1/5, 0), ×2, 57 cm⁻¹, 4.6 km/s, 8.8 ps, 5.4%; branch 2 at q = (1/5, 0, 0), ×2, 24 cm⁻¹, 2.7 km/s, 18 ps, 4.8%; branch 1 at q = (1/5, −1/5, 0), ×2, 28 cm⁻¹, 2.6 km/s, 12 ps, 2.6%; branch 1 at q = (1/5, 0, 0), ×2, 20 cm⁻¹, 2.2 km/s, 14 ps, 2.4%; branch 1 at q = (1/5, −1/5, 1/3), ×2, 35 cm⁻¹, 2.8 km/s, 8.4 ps, 2.4%. The modes nearest Γ also stand for the longer waves that the mesh misses, so their shares, and those of the lowest frequencies, depend on the mesh. The four-phonon rates are sampled at random, so the lifetime and share of a mode that is scattered mostly that way can be far off.", "It would be 34% higher without four-phonon scattering, the same with one isotope of each element, and the same by relaxation times. Tunnelling between modes gives 50% of it, or 1.1 W/(m K), which is left out of the shares of the heat above. Our own correction for the longest sound waves, which phono3py's mesh samples poorly, gives 11% of the conductivity. In grains of 100 nm, whose walls scatter every phonon, it is 2.01 W/(m K), or 90% as much. That includes 1.1 W/(m K) of tunnelling, which was calculated again with the walls' scattering added to the modes' widths. Of the heat in those grains, tunnelling aside, half is carried below 52 cm⁻¹ and nine tenths below 149, and the lowest three branches carry 75%. Tunnelling isn't calculated again for the mean values without four-phonon scattering and with one isotope of each element, but is held at 1.1 W/(m K).", "By the fitted force constants, the lowest optical mode at Γ is 67 cm⁻¹, with 47% of its kinetic energy on C (23% on C3 and 22% on C2), 25% on N and 11% on H; and the lowest mode of the waves that double the cell, at q = (1/2, 0, 0), is 36 cm⁻¹, moving the atoms mostly along c, with 36% of its kinetic energy on O, 32% on Cu (21% on Cu2 and 11% on Cu1) and 20% on P (11% on P2). Under 40 cm⁻¹ the fit can be off by tens of cm⁻¹, and can hide a weak instability. A mode can be low because its atoms are heavy, so these shares needn't show which atom is held most loosely.", "At 300 K its phonons are strongly damped. Heat then also shifts their frequencies, which is left out, and can change the value by a third or more. The widths and the four-phonon share may be too high, and the conductivity too low, since the crystal has stiff bonds, with phonons up to 3302 cm⁻¹, and where such bonds swing, as in a molecular ion, this method can overstate four-phonon scattering. Hydrogen's zero-point motion is large, and its effect on the force constants is left out. In our test, r²SCAN gave LiH 1.5 times its measured conductivity, and NaH 3 times a pressed pellet's.", "A separate calculation of its harmonic spectrum, by frozen waves, found no imaginary mode at its own wavevectors.", "The remaining notes are on the crystal's structure and ground state.", "The magnetic order is undecided, since the lowest states are too close to rank with confidence."]}, "run_times": {"this_property": ["Drawing of randomly displaced supercells: 20 s on 4 vCPUs (AMD EPYC).", "r²SCAN+rVV10 single point, 146 runs (spin-polarised): from 14 s (153 atoms, 4 k-points) to 2.8 min (255 atoms, 4 k-points) on 16 vCPUs, summing to 1.8 h.", "PBEsol+U single point, 2 runs (51 atoms, 24 k-points, spin-polarised): 11 to 29 s each on 16 vCPUs.", "PBEsol+U search for the lowest filling of the orbitals (51 atoms, 8 k-points, spin-polarised, light settings): 67 s on 4 vCPUs (Intel Xeon).", "PBEsol+U relaxation, 2 runs (51 atoms, spin-polarised): 36 s (24 k-points, 12 steps) and 39 s (96 k-points, 2 steps) on 16 vCPUs (AMD EPYC).", "PBEsol+U single point with band energies, 3 runs (51 atoms, 96 k-points, spin-polarised): from 34 s (bands at 46 k-points) to 58 s (bands at 109 k-points) on 16 vCPUs (AMD EPYC), summing to 2.3 min.", "PBEsol+U DFPT permittivity and Born charges with their ground state (51 atoms, 36 k-points, further k-points of its own for the field's response, spin-polarised): 2.7 min on 16 vCPUs (Intel Xeon).", "phono3py and FourPhonon, phonon Boltzmann transport with three-phonon scattering and randomly sampled four-phonon processes, after a fit of force constants to given forces (51 atoms, 75 three-phonon q-points): 1.7 h on 16 vCPUs (AMD EPYC).", "Together these used 58 vCPU-hours."]}}